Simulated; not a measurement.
{"formula": "LaFe2Al9", "space_group": "P6/mmm", "property": "relaxed structure and formation energy", "method": {"name": "r²SCAN", "program": "dft", "known_error": "On magnetic metals in our tests, it missed measured formation enthalpies by 0.08 eV per atom and volumes by 2% on average. Its competing phases and elements may have used one too. Put on one zero, their energies agreed within 0.13 meV per atom in nine of ten, but about one magnetic run in fifty ended in another state."}, "notes": ["A learned potential took the relaxation's first steps, and DFT finished it. No distortion of lower symmetry was looked for, except any that an order of spins or orbitals brings, so the crystal may be unstable against one.", "The hull is built from a list of measured and predicted phases of these elements, in the same method. Most of those were relaxed by a learned potential and then loosely by DFT, which in a few left the potential's cell as it was.", "In our tests the cohesive energies of 22 transition metals missed by 0.4 eV per atom on average, and a compound carries its elements' errors in proportion.", "The states at the Fermi level are averaged over about 0.1 eV.", "A label such as Al1 counts that element's sites, in the structure's order.", "The formation energy is relative to double hcp La, ferromagnetic bcc Fe and fcc Al.", "Our list of phases has no other structure of this formula, so none was compared.", "r²SCAN puts the magnetic metals Cr, Fe and Co too low in energy beside many of their compounds, so one that has been made can seem unstable, most of all where that element is among its competing phases. In our tests, the formation energies of CoSb, Co₂P, Zr₂Co, HfCo₂, FeGe, FeSi and Cr₃Si lay about 0.1 to 0.2 eV per atom above measured ones, but those of Pt's alloys with Cr or Fe (CrPt₃, FePt, FePt₃ and Fe₃Pt) lay about as far below.", "r²SCAN can give a metal moments that are too large, or that the real one lacks, and can choose the wrong order."], "structure": {"cell": {"a": 7.854, "c": 3.888}, "sites": [["La", "1a", 0, 0, 0], ["Fe", "2c", "1/3", "2/3", 0], ["Al", "3f", 0.5, 0, 0], ["Al", "6m", 0.2137, 0.4274, 0.5]], "relaxed_in": "r²SCAN", "before_relaxation": {"source": "a calculated one from the Open Quantum Materials Database", "space_group": "P6/mmm", "cell": {"a": 7.893, "c": 3.878}, "sites": [["La", "1a", 0, 0, 0], ["Fe", "2c", "1/3", "2/3", 0], ["Al", "3f", 0.5, 0, 0], ["Al", "6m", 0.2126, 0.4252, 0.5]]}}, "values": {"formation_energy_eV_per_atom": -0.29, "energy_above_hull_meV_per_atom": 33, "cohesive_energy_eV_per_atom": 4.09, "band_gap_eV": 0.0, "states_at_fermi_level_per_eV_per_atom": 0.32, "unenhanced_sommerfeld_coefficient_mJ_per_K2_per_mol_of_atoms": 0.76, "density_g_per_cm3": 3.94, "volume_Å3_per_atom": 17.31, "magnetic_order": "antiferromagnetic", "kind_of_order_is_decided_in_this_method": true, "net_moment_μB_per_formula_unit": 0.0, "dimensions_of_bonding": 3, "is_polar": false, "nearest_neighbours_Å": {"Fe–Al": 2.27, "La–Al": 3.5}, "neighbours": {"La": "12 Al at 3.50 Å and 2 La at 3.89 Å", "Fe": "9 Al (3 at 2.27 and 6 at 2.54 Å)", "Al1": "2 Fe at 2.27 Å (180° apart) and 8 Al at 2.81 Å", "Al2": "2 Fe at 2.54 Å (100° apart), 8 Al (4 at 2.81, 2 at 2.82 and 2 at 2.91 Å) and 2 La at 3.50 Å"}, "shortest_distances_of_other_pairs_Å": {"Fe–Fe": 3.89}, "lowest_mixture_of_other_formulas": [{"formula": "LaFe2Al8", "space_group": "Pbam", "share_of_atoms": 0.917, "formation_energy_eV_per_atom": -0.352, "structure_is_from": "the Materials Project"}, {"formula": "Al", "share_of_atoms": 0.083}], "energy_above_that_mixture_meV_per_atom": 33}, "notes_on_the_results": {"notes": ["The relaxed crystal is itself among the listed phases, one from OQMD."]}, "run_times": {"relaxation_and_ground_state": ["The learned potential PET-OMat, first guess at the structure, which DFT may not use (12 atoms): 8 s on 4 vCPUs (AMD EPYC).", "r²SCAN single point, 8 runs (12 atoms): from 8 s (250 k-points, light settings) to 30 s (360 k-points, spin-polarised, light settings) on 4 vCPUs (AMD EPYC), summing to 2.4 min.", "r²SCAN single point, 4 runs (24 atoms, spin-polarised): from 10 s (5×5×5 k-mesh, light settings) to 20 s (180 k-points, light settings) on 16 vCPUs (AMD EPYC), summing to 60 s.", "r²SCAN relaxation, 7 runs (spin-polarised): from 13 s to 20 s (both of those: 12 atoms, 225 k-points, 7 steps) on 16 vCPUs (AMD EPYC), summing to 1.9 min.", "r²SCAN single point with band energies (24 atoms, 7×7×7 k-mesh, bands at 80 k-points, spin-polarised): 36 s on 16 vCPUs (AMD EPYC).", "Together these used 66 vCPU-minutes."]}}